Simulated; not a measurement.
{"formula": "La2PdAgZn4", "space_group": "Amm2", "property": "optical response and colour of a metal", "method": {"name": "r²SCAN", "program": "dft", "known_error": "In our tests on 21 metals, its reflectance near 633 nm missed the measured one by 4 percentage points in the median, but by 19 to 28 in copper, TiN and AuAl₂, and in an earlier test by 38 in VN."}, "notes": ["The spectrum is that of independent particles, without local fields or spin–orbit coupling. The free electrons' damping isn't calculated, but taken as 0.1 eV. The transitions between bands are smeared by 0.1 eV, and their lifetimes, which would smooth peaks and dips, are left out.", "A reflectance is a flat surface's at normal incidence, and the colour is that of its mirror reflection in daylight. They and ε are means over polarisations. The film is free-standing and has that mean ε, and the sunlight is AM1.5G. The sphere is far smaller than the wavelength, and a value for a range is a mean over photon energy. The dip is the lowest clear local minimum from 390 to 750 nm, and its place is only rough.", "r²SCAN misplaces the f levels of La, so the transitions from or to them are unreliable.", "The lowest plasmon is taken as the first energy at which ε₁ rises through zero with an ε₂ under 2, or under 5 if that zero is sharp. The strongest peak of energy loss can lie far higher. Over 8 eV ε₁ often grazes zero, so the plasmon can be many eV wide, and another zero could have counted. Its energy hasn't been tested against measurement."], "values": {"unscreened_plasma_energy_of_free_electrons_eV": 3.69, "least_unscreened_plasma_energy_over_polarisations_eV": 3.01, "polarisation_of_plasmon_and_onset": "along b", "lowest_plasmon_eV": 12.05, "interband_onset_eV": null, "reflectance_percent": {"450 nm": 53, "550 nm": 60, "633 nm": 56, "650 nm": 57}, "permittivity_at_633_nm": {"ε1": -2.6, "ε2": 21}, "dip_in_reflectance": {"wavelength_nm": 630, "reflectance_percent": 56}, "interband_ε2": {"0.5 eV": 73, "0.75 eV": 52, "1 eV": 41, "1.25 eV": 27, "1.5 eV": 22, "2 eV": 21, "3 eV": 11, "5 eV": 5.9}, "plasmonic_quality_−ε1/ε2_at_633_nm": 0.12, "colour_CIELAB": {"L*": 81, "a*": -4, "b*": 6, "C*": 7}, "sunlight_absorbed_by_an_opaque_piece_percent": 38, "daylight_through_a_10_nm_film_percent": 24, "width_of_hyperbolic_range_eV": 0.0, "absorption_of_a_small_sphere_in_water_um2_per_um3": {"400 to 700 nm": 19, "700 to 1350 nm": 5.5}, "mean_interband_ε2_from_800_to_2500_nm": 40}, "structure": {"cell": {"a": 7.032, "b": 4.587, "c": 10.037}, "sites": [["La", "2a", 0, 0, 0], ["La", "2b", 0.5, 0, 0.1666], ["Pd", "2a", 0, 0, 0.2856], ["Ag", "2b", 0.5, 0, 0.8721], ["Zn", "4c", 0.1828, 0, 0.711], ["Zn", "4c", 0.3114, 0, 0.4506]], "relaxed_in": "r²SCAN", "starting_structure": "a calculated one from the Open Quantum Materials Database"}, "ground_state": {"method": "r²SCAN", "program": "dft", "energy_above_hull_meV_per_atom": 22, "magnetic_order": "none"}, "notes_on_the_results": {"notes": ["The free electrons' plasma energy is 3.69 eV (3.7 along a, 4.2 along b and 3.0 along c). The plasmon is given for light polarised along b, where the crystal conducts best. That polarisation's ε₁ first rises through zero at 4.22 eV, but with an ε₂ of 6.4 that is too damped to count as a plasmon. The lowest zero that is sharp, or has little loss, is the plasmon at 12.05 eV.", "For light polarised along b, the ε₂ of the transitions between bands is already over 1 at 0.3 eV, the lowest energy that is looked at, so no onset is given. A clear window, in which it stays under 1 just above the plasmon, is looked for only where the plasmon lies under 5 eV.", "At 633 nm, by axis, ε is −1.9 + 14i along a, −4.3 + 16i along b and −1.5 + 32i along c. Depending on the polarisation, it reflects 51% along a, 56% along b and 62% along c, a contrast of 11 points.", "The absorption of a small sphere of it in water has no strong, clear peak between 0.5 and 5 eV, but rises to 79 μm² per μm³ by 5 eV. The sphere's plasmon needs ε₁ near −3.5 and a small ε₂.", "From 0.53 eV to 0.94 eV, ε₁ is negative for one polarisation and positive for another, and that is the widest of several such stretches. But to count as hyperbolic it has to be larger in size than ε₂ in both, and no such range is 0.05 eV wide. Within that stretch it comes nearest at 0.72 eV, where ε is −32 + 51i along a, −38 + 59i along b and 9.1 + 63i along c."]}, "run_times": {"this_property": ["r²SCAN single point with independent-particle optics (8 atoms, 360 k-points, 131 bands, k·p interpolation between the k-points): 2.9 min on 4 vCPUs (AMD EPYC)."]}}